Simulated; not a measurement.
{"formula": "Cu3Au4Al2", "space_group": "C2/m", "property": "orbital make-up of the electronic states", "method": {"name": "r²SCAN, with Löwdin's projections of the states", "program": "our DFT code", "known_error": "In our tests on 61 crystals, our DFT code and VASP agreed within 0.05 eV on a centre and 1 point on a share nine times in ten, but another choice of orbitals often changes a share by 10 to 60% of itself, and typically moves a centre by 0.1 eV, or by 0.3 for an early metal's d and 0.7 for a metal's p."}, "notes": ["Our DFT code projects the states on free atoms' orbitals, made orthogonal by Löwdin's method, and our own script averages over energy, so counts and shares are approximate.", "A shell's centre is the mean energy of the middle 80% of its filled states, over all its element's atoms, and its marks are the means around their 10% and 90% points. Its count includes its share of the bonds, so a formally empty shell has one too.", "Energies are from the Fermi level, and states are counted down to −12 eV, or −17 for Al 3p. A shell may have gaps between its marks, so its centre is a mean and needn't be a level. Weight in a distant band can pull a mark far out, and the centre too.", "Densities of states are of both spins, and are converged to about 5%, except beside narrow peaks and in dips. Those at the Fermi level are averaged over about 0.1 eV, so beside a steep edge they take in its tail.", "These states are calculated without spin–orbit coupling, which would split Au 5d."], "caution": "Some of these results are doubtful; see the notes after them.", "structure": {"cell": {"a": 12.136, "b": 3.89, "c": 6.024, "beta": 109.4}, "sites": [["Cu", "2a", 0, 0, 0], ["Cu", "4i", 0.1075, 0, 0.6658], ["Au", "4i", 0.2275, 0, 0.2956], ["Au", "4i", 0.4496, 0, 0.6789], ["Al", "4i", 0.3445, 0, 0.007]], "relaxed_in": "r²SCAN", "starting_structure": "a calculated one from the Alexandria database"}, "values": {"filled_shells": {"Cu 3d": {"electrons_per_atom": 9.8, "centre_eV": -2.95, "lower_mark_eV": -4.6, "upper_mark_eV": -2.1}, "Au 5d": {"electrons_per_atom": 9.7, "centre_eV": -5.4, "lower_mark_eV": -6.9, "upper_mark_eV": -3.2}, "Al 3p": {"electrons_per_atom": 2.6, "centre_eV": -4.66, "lower_mark_eV": -8.3, "upper_mark_eV": -0.7}}, "states_at_the_fermi_level_per_eV_per_atom": 0.27, "mean_states_per_eV_per_atom_in_ranges_from_the_fermi_level": {"−1.5 to 0 eV": 0.32, "−0.3 to 0 eV": 0.28, "0 to 0.3 eV": 0.26, "0 to 1.5 eV": 0.25}, "shares_at_the_fermi_level_percent": {"Al 3p": 29, "Au 5d": 13, "Cu 3d": 11, "the rest": 47}, "states_at_the_fermi_level_per_eV_per_atom_of_its_element": {"Cu 3d": 0.089, "Au 5d": 0.08, "Al 3p": 0.34}}, "ground_state": {"method": "r²SCAN", "program": "our DFT code", "energy_above_hull_meV_per_atom": 23, "magnetic_order": "none"}, "notes_on_the_results": {"notes": ["Within 1.5 eV of the Fermi level the density of states, per eV and atom and averaged over about 0.1 eV, is highest (0.39) at the lower end of that range. Within 1.5 eV of the Fermi level it is lowest (0.22) at +1.20 eV.", "The rest of the states lies in shells that aren't named, such as most elements' outer s, or in no orbital, as between the atoms. At the Fermi level it is so large that the named shells are a poor description. Most metals' empty p shells aren't projected on, so their neighbours' counts and shares take in part of that weight.", "The remaining notes are on the crystal's structure and ground state.", "Another structure of this formula, one from Alexandria in space group C2/m too but with its atoms arranged differently, lies 5 meV per atom below the crystal."]}, "run_times": {"this_property": ["Our DFT code, r²SCAN single point with density of states (9 atoms, 600 k-points, 3,888-point k-mesh for the density of states): 1.7 min on 16 vCPUs (Intel Xeon)."]}}